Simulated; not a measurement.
{"formula": "Sc3FeGa5", "space_group": "Amm2", "property": "Bader charges", "method": {"name": "r²SCAN, with Bader's analysis of the density", "program": "our DFT code", "known_error": "In our tests on over 100 crystals, our DFT code's and VASP's mean charges of an element differed by 0.01 e in the median, and by about 0.3 e at most, in perchlorates, where our DFT code's match a calculation with all the electrons."}, "notes": ["Sites are numbered by element in the order of the structure's list, and are given only where an element's atoms differ by 0.05 e or more.", "A Bader charge is not an oxidation state: in a salt it's usually smaller, and in an alloy it also counts how the atoms share the space.", "Our own script averages the atoms' charges, and gives any maximum of the density on a bond between two like atoms of a non-metal or metalloid to those atoms.", "Electrons between the atoms, as in an electride, count as an atom's unless the density has a maximum there.", "The remaining notes are on the crystal's structure and ground state.", "r²SCAN puts the magnetic metals Cr, Fe and Co too low in energy beside many of their compounds, so one that has been made can seem unstable, most of all where that element is among its competing phases.", "r²SCAN can give a metal moments that are too large, or that the real one lacks, and can choose the wrong order."], "caution": "The crystal's structure or ground state is in some doubt; see the notes after the results.", "structure": {"cell": {"a": 4.055, "b": 11.824, "c": 6.465}, "sites": [["Sc", "2a", 0, 0, 0], ["Sc", "4d", 0, 0.211, 0.3466], ["Fe", "2b", 0.5, 0, 0.3209], ["Ga", "2a", 0, 0, 0.542], ["Ga", "4e", 0.5, 0.1311, 0.6618], ["Ga", "4e", 0.5, 0.1574, 0.0605]], "relaxed_in": "r²SCAN", "starting_structure": "a guess, made by putting other elements into another crystal's structure, and relaxing or resizing it with learned potentials"}, "values": {"mean_charges_e": {"Sc": 1.48, "Fe": -0.32, "Ga": -0.83}, "charges_of_unlike_sites_e": {"Ga1": -0.66, "Ga2": -0.51, "Ga3": -1.23}, "mean_basin_volumes_Å3": {"Sc": 11.8, "Fe": 15.8, "Ga": 20.7}}, "ground_state": {"method": "r²SCAN", "program": "our DFT code", "energy_above_hull_meV_per_atom": 35, "magnetic_order": "ferromagnetic", "kind_of_order_is_decided_in_this_method": false}, "notes_on_the_results": {"notes": ["The remaining notes are on the crystal's structure and ground state.", "The magnetic order is undecided, since the lowest states are too close to rank with confidence."]}, "run_times": {"this_property": ["Our DFT code, r²SCAN single point with Bader charges (9 atoms, 576 k-points, spin-polarised): 50 s on 16 vCPUs (AMD EPYC)."]}}